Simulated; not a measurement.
{"what": "Modifying a surface, as before an etch: H replaced by I, on Si(110), with one H on each top Si atom", "coverage": "3 exchanges in the cell, which is 2.4 per nm², or 1/2 for each (1×1) cell of the unreconstructed face", "series": "The coverage changes, through 1, 3, 6, 9 and 12 in the cell.", "method": "Plane-wave PAW DFT in our DFT code, with a smooth cutoff centred on 570 eV, a Γ-centred 3×3 mesh, a dipole correction, and Gaussian smearing of 0.02 eV, extrapolated to zero. Slabs and gases were relaxed in r²SCAN+rVV10. RPBE, rev-vdW-DF2 and HSE06 are single points on the r²SCAN+rVV10 structures and lattice, and of those only rev-vdW-DF2 has dispersion. The cell keeps the untreated lattice, so a modified layer can be strained. Energies have no zero-point, thermal or spin–orbit terms, and none is a barrier. Each slab's energy had a search for lower electronic states, spin-polarised ones included (a lighter one in HSE06). Each gas is the lowest of a few shapes, in each functional's own lowest spin, which needn't be the measured ground state.", "starting_surface": "H₂₄Si₆₀, over 125.4 Å². The slab was cut from the bulk crystal, with 5 atomic layers and an H-capped back. The lowest layer and its H are held.", "search": "Basin hopping with short anneals, on the learned potentials PET-MAD-XS and PET-MAD-S (1.6), which have no spin, tried 5,925 structures, with the added atoms on the surface, in its bonds and beneath it. The lowest structures on like materials and with other added elements were also tried here, first on a learned potential. The surface's own atoms could move, but none was added or lost beyond the exchange, which fixes only the net composition. A structure didn't count if a molecule had come off (but for a hydride that hydrogen bonds hold), if two like added atoms had bonded, if one lay among the held atoms, or if it stood over 6 Å above the starting top. DFT calculated 11 of them and relaxed 9, with PET-MAD-S choosing the optimiser's steps. The lowest in this cell needn't be the real surface's form, nor one that it can reach.", "known_errors": "This kind's check against measurements passed for structures, and missed for energies and levels. In r²SCAN+rVV10, 25 bond lengths of adatoms on metals, Si and Ge were off by a mean 1.3% (0.03 Å), and the commonest site was right in all 30 layers, though for I on Ni(100) the lowest structure was a rebuilt one, and not the measured overlayer. It overbound H, O, Cl and I on metals by a mean 12% of the bond to the free atom (0.41 eV in 14 cases, against a mark of 8%), and by 28% in the four with a halogen. On those 14, rev-vdW-DF2 erred by 12% and RPBE by 5%. They take the lowest calculated coverage, which can be below the measured one. In r²SCAN+rVV10, eight changes of a work function, ionisation energy or electron affinity were off by a mean 38% (0.51 eV, against a mark of 25%), and 11 of 12 measured signs were right. The largest error was 87% (2.6 eV), for O on diamond, where the search found a rebuilt layer that the real surface needn't have. No binding energy was checked on a semiconductor. Against nine measured enthalpies of reactions among main-group gases, the bare electronic energies were off by a mean 2% (0.16 eV) in r²SCAN+rVV10, 8% in RPBE, 5% in rev-vdW-DF2 and 2% in HSE06. Against four of tungsten's fluorides, which also lack spin–orbit coupling, r²SCAN+rVV10 overbound by a mean 7% (0.9 eV). Removal energies haven't been checked against measurements, and aren't etch rates. They can jump by several eV between coverages, with how well the hole heals. Of about 1,600 whose remaining atoms another calculation also reached, a fifth were over 10% lower with the rest in its lowest known form. RPBE's removal energies can be far below the others'. In one test each on Si, TiN and HfO₂, relaxing the slabs in RPBE at its own volume raised them by 1, 5 and 19% (up to 0.65 eV), which closed under a fifth of that difference. A second search, twice as hard and from another seed, ended over 0.05 eV a cell above or below the first in 3 of 78 plain overlayers, and in 33 of 76 rebuilt layers. Those 33 differed by a median 3% of the mean reaction energy (0.04 eV), and four by over 10%. On the same structures and one k-point, VASP differed from our DFT code by a mean 0.7% in both 173 reaction energies (0.01 eV) and 100 removal energies (0.03 eV).", "lowest_structure_in_r²SCAN+rVV10": "The added atoms lie on the surface, and break none of its back bonds.", "reaction_energies_eV (negative is downhill)": [{"reaction": "H(surface) + HI(g) → I(surface) + H₂(g)", "mean_from_the_starting_surface": {"r²SCAN+rVV10": -0.89, "RPBE": -0.5, "rev-vdW-DF2": -0.88, "HSE06": -0.62}, "methods_on_its_sign": "they agree", "mean_from_1_to_3_in_the_cell": {"r²SCAN+rVV10": -0.89, "RPBE": -0.5, "rev-vdW-DF2": -0.88, "HSE06": -0.61}}, {"reaction": "H(surface) + 1/2 I₂(g) → I(surface) + 1/2 H₂(g)", "mean_from_the_starting_surface": {"r²SCAN+rVV10": -0.94, "RPBE": -0.54, "rev-vdW-DF2": -0.89, "HSE06": -0.69}, "methods_on_its_sign": "they agree"}], "taking_off_an_atom": {"about": "The energy to take one atom of the surface into the gas, alone or with ligands from within 5 Å. PET-MAD-S ranked up to 12 unlike atoms that have enough within that reach, mostly with only their own and the nearest others, and DFT relaxed what the easiest of those left behind. That had no further search, so each value is an upper bound on its reaction's energy in this cell. A lone atom was taken from a modified site. Bonds and moves are net changes, since a like atom can drop into the hole. Only these products were tried.", "from_this_surface": [{"leaves_as": "SiI(g)", "its_unpaired_electrons_in_r²SCAN+rVV10": 1, "energy_eV": {"r²SCAN+rVV10": 5.74, "RPBE": 4.38, "rev-vdW-DF2": 5.25, "HSE06": 5.42}, "methods_on_the_sign": "they agree", "bonds_cut": {"Si–Si": 3}, "net_bonds_gained_by_the_rest": {"Si–Si": 2}, "its_ligands": "It had 1 of its 1 ligand already.", "atoms_tried": 5, "largest_move_of_the_rest_Å": 1.33, "doubts": ["Some of these results are doubtful; see the notes after them."], "notes_on_the_results": {"doubts": ["It has little or no gap in r²SCAN+rVV10, and the mesh was chosen for a slab with one."]}}, {"leaves_as": "SiI₂(g)", "its_unpaired_electrons_in_r²SCAN+rVV10": 0, "energy_eV": {"r²SCAN+rVV10": 5.62, "RPBE": 3.91, "rev-vdW-DF2": 5.1, "HSE06": 5.18}, "methods_on_the_sign": "they agree", "bonds_cut": {"Si–Si": 3, "Si–I": 1}, "net_bonds_gained_by_the_rest": {"Si–Si": 2}, "its_ligands": "It had 1 of its 2 ligands, and took 1 from other atoms.", "atoms_tried": 3, "largest_move_of_the_rest_Å": 1.34, "doubts": ["Some of these results are doubtful; see the notes after them."], "notes_on_the_results": {"doubts": ["It has little or no gap in r²SCAN+rVV10, and the mesh was chosen for a slab with one."]}}], "from_the_starting_surface": [{"leaves_as": "SiH(g)", "its_unpaired_electrons_in_r²SCAN+rVV10": 1, "energy_eV": {"r²SCAN+rVV10": 6.34, "RPBE": 5.36, "rev-vdW-DF2": 5.85, "HSE06": 6.21}, "methods_on_the_sign": "they agree", "bonds_cut": {"Si–Si": 3}, "net_bonds_gained_by_the_rest": {"Si–Si": 2}, "its_ligands": "It had 1 of its 1 ligand already.", "atoms_tried": 2, "largest_move_of_the_rest_Å": 1.29, "doubts": ["Some of these results are doubtful; see the notes after them."], "notes_on_the_results": {"doubts": ["It has little or no gap in r²SCAN+rVV10, and the mesh was chosen for a slab with one."]}}]}, "the_modified_layer": {"about": "All in r²SCAN+rVV10, as means over each group. For the surface's own atoms, two numbers are the values before and after the modification. Bonds are judged by distance. A back bond joins two of the starting surface's atoms, other than H and terminal groups, and counts as broken once it's 25% longer or another atom has gone into it. ICOHP (more negative for a stronger covalent bond, and not a bond energy) and the bond order ICOBI come from our DFT code's own, still provisional projection, and compare only between bonds of the same elements. Bader's charges are left out where their basins are in doubt. Löwdin's depend on the projection, and show only trends.", "added_atoms": [{"atoms": "3 I, bonded to 1 Si", "height_over_those_Å": 2.21, "Bader_charge_e": -0.53, "Löwdin_charge_e": -0.1, "I–Si": {"length_Å": 2.485, "ICOHP_eV": -5.14, "ICOBI": 0.92}}], "lowest_and_highest_added_atom_over_the_starting_top_Å": [0.98, 1.01], "mean_distance_to_the_nearest_like_added_atom_Å": {"I": 5.64}, "the_surface's_atoms": [{"atoms": "3 Si, bonded to 1 I of the added atoms", "rise_Å": -0.01, "Bader_charge_e": [0.67, 0.27], "change_of_Löwdin_charge_e": 0.04, "back_bonds_an_atom": {"before": 3.0, "kept": 3.0}, "kept_back_bonds": {"to": "Si", "length_Å": [2.346, 2.346], "ICOHP_eV": [-5.56, -5.54], "ICOBI": [0.951, 0.927]}}], "broken_back_bonds_in_the_cell": 0}, "levels_eV": {"about": "The edges are the highest filled and lowest empty levels on the mesh, from the vacuum over the top face. The whole slab's are often states of its untreated back, so the upper half's take only levels with a third or more of their weight above about the starting slab's middle, and can jump by 1 eV or more as a level crosses that share. They are a thin slab's, which may be surface states, and aren't the bulk's ionisation energy or electron affinity.", "edges": {"r²SCAN+rVV10": {"before": {"whole_slab": [-4.82, -3.59], "upper_half": [-4.82, -3.59]}, "after": {"whole_slab": [-5.23, -4.0], "upper_half": [-5.23, -4.0]}}, "HSE06": {"before": {"whole_slab": [-5.05, -3.4], "upper_half": [-5.05, -3.4]}, "after": {"whole_slab": [-5.49, -3.85], "upper_half": [-5.49, -3.85]}}}, "rise_of_the_vacuum_level_over_the_held_atoms'_potential": {"r²SCAN+rVV10": 0.4, "RPBE": 0.37, "rev-vdW-DF2": 0.37, "HSE06": 0.43}}, "other_structures": {"others_that_r²SCAN+rVV10_relaxed_to_within_0.01_to_0.2_eV_a_cell": 3, "some_with_other_sites_or_bonds (which needn't be the next lowest)": [{"r²SCAN+rVV10_energy_above_this_one_eV_a_cell": 1.1, "added_atoms": "3 I bonded to 1 Si. Broken bonds of the surface's own: 1. New ones: 1."}]}, "structure": {"about": "Relaxed in r²SCAN+rVV10, in Cartesian Å, and without its 48 deepest atoms.", "cell": [[11.531, 0.0, 0.0], [0.0, 10.872, 0.0], [0.0, 0.0, 30.0]], "added": ["I 7.69 6.46 13.10", "I 1.92 3.07 13.07", "I 7.69 1.05 13.07"], "others": ["H 9.71 3.24 12.10", "H 5.67 3.24 12.10", "H 3.92 0.84 12.09", "H 11.46 0.84 12.09", "H 1.92 8.64 12.08", "H 9.67 8.63 12.07", "H 5.71 8.63 12.07", "H 0.00 6.36 12.06", "H 3.84 6.36 12.06", "Si 1.92 9.53 10.88", "Si 7.69 5.34 10.88", "Si 3.85 10.86 10.87", "Si 11.52 10.86 10.87", "Si 5.72 4.08 10.87", "Si 9.66 4.08 10.87", "Si 7.69 10.77 10.86", "Si 5.74 9.49 10.85", "Si 9.64 9.49 10.85", "Si 1.92 4.18 10.85", "Si 11.52 5.49 10.85", "Si 3.86 5.49 10.85", "Si 7.69 1.36 9.00", "Si 7.69 6.78 8.99", "Si 1.92 2.72 8.99", "Si 3.84 1.36 8.97", "Si 0.01 1.36 8.97", "Si 5.75 2.71 8.97", "Si 9.62 2.71 8.97", "Si 1.92 8.18 8.95", "Si 5.77 8.14 8.94", "Si 9.61 8.14 8.94", "Si 0.01 6.82 8.93", "Si 3.84 6.82 8.92"]}, "run_times": ["r²SCAN+rVV10 relaxation of the starting surface in our DFT code, with other functionals' single points (84 atoms): 344 s on 16 vCPUs (AMD EPYC).", "r²SCAN+rVV10 relaxations of a gas in our DFT code, with other functionals' single points, 6 runs (2 to 3 atoms): 29 to 686 s each on 8 vCPUs (AMD EPYC).", "relaxations with the treatment undone, on the learned potential PET-MAD-S (1.6): 98 s on 16 vCPUs (Intel Xeon).", "r²SCAN+rVV10 relaxations of the surfaces that products leave behind, in our DFT code, with other functionals' single points, 2 runs (82 atoms): 886 to 4,119 s each on 16 vCPUs (AMD EPYC).", "HSE06 single points in our DFT code, from r²SCAN+rVV10's states (84 atoms): 1,144 s on 32 vCPUs (Intel Xeon).", "a look for atoms to remove, on the learned potential PET-MAD-S (1.6), 2 runs: 26 to 31 s each on 16 vCPUs (Intel Xeon).", "basin hopping on the learned potentials PET-MAD-XS and PET-MAD-S (1.6), 2 runs (84 atoms): 798 to 963 s each on 16 vCPUs (AMD EPYC).", "r²SCAN+rVV10 relaxations of a coverage's candidates in our DFT code, with other functionals' single points (84 atoms): 2,225 s on 16 vCPUs (Intel Xeon).", "relaxations with a learned potential, and not DFT, 2 runs (84 atoms): 1 s each on one shared H100.", "HSE06 single points in our DFT code, from r²SCAN+rVV10's states (84 atoms): 70 s on one H100."]}